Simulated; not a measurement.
{"step": "CH3CH* → CH2CH* + H*", "face": "NiSi(010)", "about": "Part of a network of reactions for the thermal atomic layer deposition of NiSi on itself. The slab was cut from the crystal at rev-vdW-DF2's lattice (a = 5.156, b = 3.364, c = 5.600 Å), and is 6.7 Å thick, with its lowest 40% of atoms held and Ni and Si outermost. In rev-vdW-DF2 its surface energy is 16% above that of the lowest face that was tried, (111), at chemical potentials midway between those of the film's equilibria with its two neighbouring solids. In rev-vdW-DF2's tests of this slab with Cl, CO and an adatom, a finer k-mesh than the energies' moved an energy of adsorption by up to 0.01 eV (0.9%), a wider cell (where the site was the same) by 0.05 eV (3.9%), and more held layers by 0.03 eV (2.3%), where the percentages are of those energies' mean size. Large adsorbates in the wide cell also shift the top atoms sideways, by up to 0.5 Å, which those tests don't cover. ", "method": "Plane-wave PAW DFT in our DFT code. rev-vdW-DF2 made the structures and vibrations, from starts that learned potentials proposed, and r²SCAN+rVV10, optB88-vdW and RPBE are single points on those structures. optB88-vdW is close kin to rev-vdW-DF2, so their agreement shows little, and RPBE has no dispersion, so it binds large fragments too weakly. A star marks what is adsorbed. Each fragment is alone in its cell on a clean face, where a film that grows is crowded and rough. Energies are electronic, with no zero-point energy unless they say so. The slab is Ni40Si40, with its lowest 32 atoms held, in a cell of 1.16 nm² by 22.5 Å, with a dipole correction. Its k-mesh is 2×2 shifted for structures and 3×3 shifted for energies, which are extrapolated from a Gaussian smearing of 0.2 eV. Each energy had a search for lower electronic states. rev-vdW-DF2's also tested for a magnet, and the other methods have spin only where it found one. Wavenumbers are with the slab held still, so by the reduced mass the stretch of a bond to one of its atoms is too low, by up to about half where that atom is much the lighter. Reactants and products are each at their lowest found, and apart, from runs that aren't among those timed here. Atoms count as bonded within 1.22 times the sum of their covalent radii plus 0.1 Å, and hollows of different stacking aren't told apart.", "search": "The learned potential PET-MAD began 18 scans and 40 guesses with the bonds half made, and refined the lowest, which it also tried at 24 other places. Another learned potential climbed from 32 copies of the lowest tops. DFT tried 1 of the lowest paths, and a lower one may exist. Moves between sites and conformers are taken to be faster than the step. One calculator jumped between all these structures, which is the likely cause of any warning on its trajectory's energy.", "known_errors": ["Against 15 barriers of small molecules on Ru, Rh, Ir and NiAl, derived from measurements (three are those of functionals that match molecular beams, one of them RPBE), the mean absolute error was 0.41 eV (46% of the mean size) in rev-vdW-DF2, 0.50 (55%) in r²SCAN+rVV10, 0.35 (39%) in optB88-vdW and 0.16 (18%) in RPBE. On average rev-vdW-DF2 put the 7 from the gas 0.56 eV (77%) too low, the 5 splittings on the surface 0.29 eV (31%) too low and the 3 recombinations 0.28 eV (22%) too high. In rev-vdW-DF2, 29 differences between them of over 0.2 eV (0.87 on average) were 58% off, and 86% had the right sign. So rev-vdW-DF2 missed our pass mark (0.2 eV and 25%, with differences under 50% off and 85% right in sign). RPBE met it. Trends between faces are barely tested. No measured case had a halogen, a precursor or a large ligand, or was on Mo or a silicide.", "A random 162 steps were searched again on PET-MAD alone, about three times as hard and from another seed. In rev-vdW-DF2 its top was over 0.1 eV lower (about 14% of a typical barrier) in 24, and that much higher in 11. Only 10 of the lower ones were converged saddles that lead to the products, and those were at most 0.5 eV lower.", "As a test of the program alone, VASP made r²SCAN+rVV10 single points on the same structures for 1099 steps of smaller fragments without spin. Its barriers differed from our DFT code's by a mean 0.004 eV (0.6% of their mean size), and by at most 0.03."], "outcome": "The top is a saddle that was converged on DFT's forces, with a negative curvature along its mode. DFT relaxations from its two sides gave the structures before and after it. Those could stop at 0.05 eV/Å, so either may be a shelf and no true minimum.", "top_above_the_reactants_eV": {"rev-vdW-DF2": 1.09, "r²SCAN+rVV10": 1.1, "optB88-vdW": 1.2, "RPBE": 1.27, "range": "0.18 eV, 15% of their mean size (0.11 eV without RPBE)"}, "reaction_energy_eV": {"rev-vdW-DF2": 0.13, "r²SCAN+rVV10": -0.05, "optB88-vdW": 0.18, "RPBE": 0.33, "range": "0.38 eV, 220% of their mean size (0.23 eV without RPBE)", "signs": "differ"}, "rates": {"about": "By transition-state theory, at kT/h over the highest in free energy of the top and the two sides, with no tunnelling, diffusion or count of equivalent paths. Where two fragments meet, a constant is per site, and is to be multiplied by both coverages. The adsorbate's atoms vibrate harmonically on a rigid slab, with imaginary modes and those under 50 cm⁻¹ raised to that, which understates the entropy of what is loosely bound.", "°C": [200, 300, 400], "forward": {"rev-vdW-DF2_zero_point_change_to_the_top_eV": -0.15, "rev-vdW-DF2_prefactor_over_the_top_at_300_°C_per_s": "1.2e+12", "log10_rate_constant_per_s": {"rev-vdW-DF2": [2.0, 3.8, 5.0], "r²SCAN+rVV10": [1.9, 3.7, 4.9], "optB88-vdW": [0.9, 2.8, 4.2], "RPBE": [0.1, 2.2, 3.7], "range": [1.9, 1.6, 1.3], "range_without_RPBE": [1.1, 1.0, 0.8]}}, "backward": {"rev-vdW-DF2_zero_point_change_to_the_top_eV": -0.02, "rev-vdW-DF2_prefactor_over_the_top_at_300_°C_per_s": "3.9e+12", "log10_rate_constant_per_s": {"rev-vdW-DF2": [2.6, 4.3, 5.5], "r²SCAN+rVV10": [0.6, 2.7, 4.1], "optB88-vdW": [2.0, 3.9, 5.2], "RPBE": [2.8, 4.5, 5.7], "range": [2.2, 1.8, 1.6], "range_without_RPBE": [2.0, 1.6, 1.4]}}}, "in_rev-vdW-DF2": {"apart": {"CH3CH*": "C to 2 Si", "CH2CH*": "C to 1 Ni and 2 Si; C to 1 Si", "H*": "H to 1 Si"}, "along_the_path": {"before": {"eV_against_the_top_on_the_structures_mesh": -1.01, "parting_C3–H4_Å": 1.11, "bonded": "C to 2 Si"}, "top": {"eV_against_the_top_on_the_structures_mesh": 0.0, "parting_C3–H4_Å": 1.82, "bonded": "C to 2 Si; C to 1 Ni; H to 2 Ni"}, "after": {"eV_against_the_top_on_the_structures_mesh": 0.0, "parting_C3–H4_Å": 2.02, "bonded": "C to 2 Si; C to 1 Ni; H to 2 Ni"}}, "at_the_top": {"bonds_to_the_slab_Å": {"C1–Si(s)": [1.92, 1.95], "C3–Ni(s)": [2.1], "H4–Ni(s)": [1.56, 1.71]}, "own_bonds_Å": {"C1–H2": 1.1, "C1–C3": 1.53, "C3–H5": 1.1, "C3–H6": 1.1}, "bader_charge_e": -1.41, "bader_charges_e": {"C1": -1.22, "H2": 0.03, "C3": -0.17, "H4": -0.07, "H5": 0.01, "H6": 0.03}, "work_function_eV": {"clean": 5.01, "with_it": 4.74}, "d_band_centre_of_the_bonded_atoms_when_clean_eV": -1.77, "largest_move_of_a_slab_atom_Å": 0.33, "wavenumbers_cm-1": "230i 252 326 425 456 535 603 790 868 948 997 1111 1128 1398 1519 2912 2922 2979", "structure_Å": "C1 0.00 0.00 1.35; H2 -0.66 -0.39 2.15; C3 1.30 0.63 1.84; H4 2.28 1.84 0.90; H5 1.16 1.60 2.34; H6 1.86 -0.02 2.53; Si(s) 0.86 -1.12 0.05; Si(s) -1.03 1.07 0.10; Ni(s) 2.58 0.49 0.18; Ni(s) 3.14 2.93 -0.09"}}, "run_times": ["a search for a fragment's poses with the learned potential PET-MAD (86 atoms): 197 s on 16 vCPUs (AMD EPYC).", "a search for a step's saddles with the learned potential PET-MAD (86 atoms): 996 s on 16 vCPUs (AMD EPYC).", "rev-vdW-DF2 search for a saddle and its ends in our DFT code, with the learned potential PET-MAD choosing the steps (86 atoms): 557 s on 16 vCPUs (AMD EPYC).", "rev-vdW-DF2 relaxation of a slab in our DFT code (80 atoms): 40 s on 16 vCPUs (Intel Xeon).", "rev-vdW-DF2 single point on a slab in our DFT code, with a search for lower electronic states, 3 runs (80 to 86 atoms): 25 to 336 s each on 16 vCPUs (AMD EPYC, Intel Xeon).", "r²SCAN+rVV10 single point on a slab in our DFT code, with a search for lower electronic states, 2 runs (80 to 86 atoms): 172 to 243 s each on 16 vCPUs (AMD EPYC, Intel Xeon).", "optB88-vdW single point on a slab in our DFT code, with a search for lower electronic states, 2 runs (80 to 86 atoms): 48 to 118 s each on 16 vCPUs (Intel Xeon).", "RPBE single point on a slab in our DFT code, with a search for lower electronic states, 2 runs (80 to 86 atoms): 28 to 45 s each on 16 vCPUs (AMD EPYC).", "searches for saddles and their ends with a learned potential, and not DFT (86 atoms): 28 s on one shared H100.", "rev-vdW-DF2 force constants of an adsorbate by finite differences in our DFT code (86 atoms): 371 s on 16 vCPUs (AMD EPYC)."]}